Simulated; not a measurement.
{"property": "adsorption energy", "adsorbate": "BCl3", "adsorbate_name": "boron trichloride", "adsorbate_formula": "BCl3", "surface": "bare α-Al₂O₃(1-102)", "series": ["Adsorption of BCl3 on bare Al₂O₃, changing its form and face", "Adsorption of BCl3 on α-Al₂O₃(1-102), changing how the surface is ended"], "definition": "The energy of the slab with one adsorbate, less those of the relaxed clean slab and the free adsorbate, so that a negative one means binding. It has no zero-point, thermal or spin–orbit term.", "method": "Plane-wave PAW DFT, with a dipole correction and Gaussian smearing of 0.01 eV, extrapolated to none. r²SCAN+rVV10 relaxed the slabs at a cutoff of 570 eV with the Γ point. rev-vdW-DF2, RPBE-D3, HSE06-D3 and ωB97M-V are self-consistent single points on those structures, at 510 eV (570 for ωB97M-V). D3 is the dftd3 library's, with zero damping for RPBE and Becke–Johnson damping for HSE06. The free adsorbate is in a box, at Γ. The DFT code's cutoffs are the middle of a smooth edge, and its single points have its search for lower electronic states. The slab's runs have no spin, and that with the adsorbate was tested for a magnetic state.", "slab": "The slab was cut from the bulk crystal, with 3 layers of five planes, of which the lowest is held. Its back is bare and relaxed. Its cell has 90 O and 60 Al, and one adsorbate on one side, which is 0.82 per nm².", "search": "The learned potential PET-MAD with D3 and another learned potential proposed poses from 208 starts and 48 further moves. DFT took a few steps in 7 trials, and went on to relax 2. The search was for the whole molecule, and didn't look for its reactions, whose products may lie much lower. Starts were put in contact, so a barrier may lie between the gas and a structure here.", "known_errors": "Against 25 measured energies of small molecules on bare MgO, TiO₂ and ZnO, r²SCAN+rVV10 passed our check. It missed them by 0.12 eV on average (20% of their mean), always binding too strongly, and changes between like cases by 0.08 eV (23%). The other methods' errors in the energies were 9% in rev-vdW-DF2, 17% in RPBE-D3, 24% in HSE06-D3 and 19% in ωB97M-V. None of those adsorbates had B or Cl, so this case counts as unchecked. In 76 adsorptions of molecules on silicon and, less often, its oxide and nitride, mostly weak ones, the mean differences from our values corrected to CCSD(T) were 8% (0.05 eV) for r²SCAN+rVV10, 10% for rev-vdW-DF2, 12% for ωB97M-V, 15% for RPBE-D3 and 17% for HSE06-D3. In 70 random cases, two searches that were at least as thorough as this one differed by over 0.05 eV in five (by up to 1.2 eV, or about 50%), and in a sixth only one of them found a minimum with the molecule whole. So a lower structure is missed in a few per cent or more. In 25 cases, 1.3 to 2 times the area moved the energy by 0.02 eV on average (1%), and 0.19 at most. In 27 cases on nine crystalline faces, a slab half as thick again moved it by 0.01 eV on average (1%) and 0.08 at most, but on rutile TiO₂(110) the thickness moved it by up to 0.3 eV (12%).", "adsorption_energy_eV": {"r²SCAN+rVV10": -2.74, "rev-vdW-DF2": -2.49, "RPBE-D3": -2.31, "HSE06-D3": -2.9, "ωB97M-V": -2.86}, "agreement": "The 5 functionals agree on the sign. They span 0.59 eV, or 22% of r²SCAN+rVV10's value.", "log10_of_the_desorption_rate_per_s": {"about": "Only an estimate, which takes the binding energy for the barrier. Its prefactor of 1e16 per second is assumed, and could be off by two or three powers of ten. Each 0.1 eV of error in the energy is about another, and r²SCAN+rVV10 mostly binds too strongly, so the true rate is probably higher, and may lie outside the range. A reaction may come first.", "150 °C": {"r²SCAN+rVV10": -17, "range_over_the_functionals": [-19, -12]}, "300 °C": {"r²SCAN+rVV10": -8, "range_over_the_functionals": [-10, -4]}}, "in_r²SCAN+rVV10": {"geometry": {"about": "A bond here is a distance within 0.4 Å of the sum of two covalent radii, or 0.3 Å with H.", "binding": "Its B is bonded to 1 O of the surface; 2 of its Cl are each bonded to 1 Al of the surface.", "bonds_to_the_surface": {"adsorbate B (which had bonds to 3 Cl) to surface O (which had bonds to 3 Al)": {"ang": [1.42], "bond_index_ICOBI": [0.92]}, "adsorbate Cl (which had bonds to 1 B) to surface Al (which had bonds to 5 O)": {"ang": [2.36, 2.56], "bond_index_ICOBI": [0.43, 0.35]}}, "height_of_its_lowest_B_over_the_outermost_O_ang": 1.51, "its_most_changed_bonds_free_and_adsorbed_ang": {"B–Cl": [[1.739, 1.95], [1.739, 1.908], [1.739, 1.828]]}, "angles_free_and_adsorbed_deg": {"at its bonded B": [[120.0, 120.0, 120.0], [101.4, 112.1, 112.5]]}, "largest_move_in_the_slab_but_for_H_ang": {"O": 0.16}, "shortest_distance_to_its_periodic_images_ang": 7.89}, "parts_of_the_energy_eV": {"straining_the_slab": 0.96, "straining_the_adsorbate": 2.04, "joining_the_two_in_those_shapes": -5.74}, "rVV10's_term_within_the_whole_eV": -0.42, "bader_charges_e": {"net_on_the_adsorbate's_atoms": -0.04, "at_its_closest_bonds_before_and_after": {"adsorbate B (which had bonds to 3 Cl)": [2.12, 2.16], "surface O (which had bonds to 3 Al)": [-1.7, -1.72], "adsorbate Cl (which had bonds to 1 B)": [-0.71, -0.73], "surface Al (which had bonds to 5 O)": [2.58, 2.58]}}, "dipole_of_the_free_adsorbate_debye": 0.0, "shift_of_the_vacuum_level_on_adsorption_eV": 0.44, "vibrations": {"about": "Harmonic and unscaled. The slab is fixed but for atoms bonded to the adsorbate (unless 6.5 or more times as heavy as their partner), so some modes are partly the slab's. The zero-point change is with all of it fixed. The adsorbed list has only modes with over 12% of their kinetic energy on the adsorbate, so it may lack the Al–Cl stretching against the surface, in which mostly the slab's lighter atom moves. Modes against the surface are rough, and those under 100 cm⁻¹ aren't listed.", "free_per_cm": [956, 953, 471, 455, 254, 254], "adsorbed_per_cm": [1047, 768, 643, 569, 546, 442, 422, 382, 321, 314, 261, 231, 209, 191, 135], "change_of_zero_point_energy_on_adsorption_eV": 0.04}, "structure": {"about": "In Å, from the slab's nearest atom, with z along the outward normal.", "cell_ang": [[10.798, 0.0, 0.0], [0.674, 11.272, 0.0], [0.0, 0.0, 30.0]], "adsorbate": ["B 0.30 -0.26 1.36", "Cl -1.18 0.06 2.39", "Cl 1.79 0.90 1.82", "Cl 1.04 -1.99 1.69"], "nearest_atoms_of_the_slab": ["O 0.00 0.00 0.00", "Al 1.50 1.25 -0.49", "Al 2.44 -2.32 -0.42", "Al -1.79 -0.08 -0.54", "O 0.56 -2.52 -1.14", "O 0.49 2.67 -0.20", "O 2.25 -4.12 -0.17", "O 2.22 -0.51 -1.06", "O -1.93 -1.85 -0.17", "Al 0.51 -0.85 -1.91", "Al -1.04 -3.33 -0.56", "O 3.05 2.00 -1.12", "O 4.68 0.42 -0.17", "O 4.20 -2.24 -0.14", "O -1.92 1.71 -1.06", "O 0.67 1.08 -2.22"]}}, "orbital_levels_from_the_vacuum_eV": {"about": "A thin slab's edges differ from a thick crystal's, and may be those of either face. An empty level within 1.2 eV of the vacuum is left out.", "r²SCAN+rVV10": {"clean_slab_over_the_whole_zone": {"highest_filled": -6.55, "lowest_empty": -1.76}, "free_adsorbate": {"highest_filled": -8.0, "lowest_empty": -2.4}, "with_the_adsorbate_on_the_mesh": {"highest_filled": -6.98, "lowest_empty": -2.15, "shares_of_those_on_the_adsorbate": [0.0, 0.0]}}, "HSE06": {"clean_slab_over_the_whole_zone": {"highest_filled": -7.35, "lowest_empty": -1.57}, "free_adsorbate": {"highest_filled": -8.71, "lowest_empty": -2.19}, "with_the_adsorbate_on_the_mesh": {"highest_filled": -7.8, "lowest_empty": -1.99, "shares_of_those_on_the_adsorbate": [0.0, 0.0]}}}, "runs_below": "They are those on the slab with its adsorbate, and any that ran out of memory. The references' had like inputs, and are left out with their warnings. The first steps were stopped after six on purpose, which the DFT code can call a failure.", "run_times": ["relaxations with a learned potential, and not DFT (154 atoms): 31 s on one shared H100.", "search for poses with the learned potential PET-MAD-S 1.6.0 and D3 (154 atoms): 1,703 s on 16 vCPUs (AMD EPYC).", "r²SCAN+rVV10 first steps from several poses in the DFT code, 2 runs (154 atoms): 250 to 610 s each on 8 vCPUs (AMD EPYC, Intel Xeon).", "r²SCAN+rVV10 relaxation, 2 runs (154 atoms): 44 to 190 s each on 8 vCPUs (AMD EPYC, Intel Xeon).", "r²SCAN+rVV10 forces at displaced structures, for vibrations, in the DFT code (154 atoms): 2,380 s on 8 vCPUs (Intel Xeon).", "r²SCAN+rVV10 single point (154 atoms): 384 s on 8 vCPUs (Intel Xeon).", "rev-vdW-DF2 and RPBE single points (154 atoms): 64 s on 8 vCPUs (Intel Xeon).", "HSE06 single point (154 atoms): 373 s on 8 vCPUs (AMD EPYC).", "ωB97M-V single point (154 atoms): 851 s on 8 vCPUs (AMD EPYC)."]}